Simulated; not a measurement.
{"formula": "Re3Ge7", "space_group": "Cmcm", "property": "plasma frequency and Fermi velocity", "method": {"name": "r²SCAN", "program": "The DFT code and BoltzTraP2 26.3.1", "known_error": "In our tests on 28 metals, its plasma frequencies missed the measured ones by 13% in the median and were mostly too high, most of all in the magnets Fe and FeSn, at 1.7 and 2.6 times the measured."}, "notes": ["BoltzTraP2 interpolated the bands from 324 irreducible k-points. The sums over the Fermi surface are at 300 K, without spin–orbit coupling. The plasma frequency is Drude's, unscreened. All electrons are taken to have one mean free path λ, which isn't calculated. Correlations that make electrons heavier are left out."], "values": {"plasma_frequency_eV": 1.36, "rms_fermi_velocity_1e5_m_per_s": 2.75, "resistivity_times_mean_free_path_1e-16_ohm_m2": 74.6, "lowest_plasma_frequency_eV": 0.96, "highest_plasma_frequency_eV": 1.87, "resistivity_times_mean_free_path_along_best_axis_1e-16_ohm_m2": 37.9, "resistivity_times_mean_free_path_along_worst_axis_1e-16_ohm_m2": 157}, "structure": {"cell": {"a": 3.251, "b": 9.022, "c": 22}, "sites": [["Re", "4c", 0, 0.0173, 0.25], ["Re", "8f", 0, 0.4264, 0.5594], ["Ge", "4c", 0, 0.734, 0.25], ["Ge", "8f", 0, 0.1455, 0.5312], ["Ge", "8f", 0, 0.1747, 0.1364], ["Ge", "8f", 0, 0.4399, 0.1622]], "relaxed_in": "r²SCAN", "starting_structure": "a calculated one from the Materials Project"}, "ground_state": {"method": "r²SCAN", "program": "dft", "energy_above_hull_meV_per_atom": 31, "magnetic_order": "none"}, "notes_on_the_results": {"notes": ["The plasma frequency is 1.87 eV along a, 1.06 along b and 0.96 along c, with a root mean square of 1.36. On their own k-mesh, these sums have 0.15 states per eV and atom at the Fermi level.", "The resistivity times λ is 37.9 × 10⁻¹⁶ Ω m² along a, 134 along b and 157 along c, with a harmonic mean of 74.6."]}, "run_times": {"this_property": ["r²SCAN single point with band energies, 5 runs (20 atoms, 150 k-points): from 23 s (bands at 72 k-points) to 62 s (bands at 320 k-points) on 16 vCPUs (AMD EPYC), summing to 3.6 min.", "BoltzTraP2, band interpolation and Boltzmann transport, 3 runs (20 atoms, 4 bands): from 2 s (72 irreducible k-points) to 3 s (143 irreducible k-points) on 4 vCPUs (Intel Xeon), summing to 7 s.", "Together these used 59 vCPU-minutes."]}}